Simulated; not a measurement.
{"formula": "Sr2NiH5", "space_group": "I4mm", "property": "relaxed structure and formation energy", "method": {"name": "r²SCAN", "program": "dft", "known_error": "On compounds other than oxides and halides in our tests, it missed measured formation enthalpies by 0.06 eV per atom and volumes by 1.6% on average. Its competing phases and elements may have used any of our builds. Put on one zero, their energies agreed within 0.13 meV per atom in nine of ten, but about one magnetic run in fifty ended in another state."}, "notes": ["A learned potential took the relaxation's first steps, and DFT finished it. No distortion of lower symmetry was looked for, except any that an order of spins or orbitals brings, so the crystal may be unstable against one.", "The hull is built from a list of measured and predicted phases of these elements, in the same method. Most of those were relaxed by a learned potential and then loosely by DFT, which in a few left the potential's cell as it was.", "In our tests the cohesive energies of 22 transition metals missed by 0.4 eV per atom on average, and a compound carries its elements' errors in proportion.", "The formation energy leaves out zero-point energy, which matters with so much hydrogen.", "A label such as H1 counts that element's sites, in the structure's order.", "Our list of phases has no other structure of this formula, so none was compared.", "Its gap is called direct or indirect in the zone of the magnetic cell, which is twice as large as the crystal's primitive cell and folds its bands.", "r²SCAN can choose the wrong magnetic order, or give one to a crystal that really has none."], "caution": "Some of these results are doubtful; see the notes after them.", "values": {"formation_energy_eV_per_atom": -0.533, "energy_above_hull_meV_per_atom": 18, "cohesive_energy_eV_per_atom": 3.02, "band_gap_eV": 0.29, "gap_is_direct": false, "least_direct_gap_eV": 0.52, "density_g_per_cm3": 3.85, "volume_Å3_per_atom": 12.89, "magnetic_order": "antiferromagnetic", "kind_of_order_is_decided_in_this_method": true, "net_moment_μB_per_formula_unit": 0.0, "dimensions_of_bonding": 3, "is_polar": true, "nearest_neighbours_Å": {"Ni–H": 1.63, "Sr–H": 2.59}, "neighbours": {"Sr": "10 H (4 at 2.59, 2 at 2.64 and 4 at 2.69 Å)", "Ni": "5 H at 1.63 Å [NiH₅ square pyramid]", "H1": "1 Ni at 1.63 Å and 4 Sr at 2.64 Å", "H2": "1 Ni at 1.63 Å and 4 Sr (2 at 2.59 and 2 at 2.69 Å)"}, "shortest_distances_of_other_pairs_Å": {"Sr–Ni": 3.16, "Sr–Sr": 3.69}, "lowest_mixture_of_other_formulas": [{"formula": "Sr4Ni3H12", "space_group": "Im-3m", "share_of_atoms": 0.594, "formation_energy_eV_per_atom": -0.51, "structure_is_by_analogy": true}, {"formula": "SrH2", "space_group": "Pnma", "share_of_atoms": 0.375, "formation_energy_eV_per_atom": -0.661, "structure_is_from": "the Materials Project"}, {"formula": "Ni", "share_of_atoms": 0.031}], "energy_above_that_mixture_meV_per_atom": 18}, "structure": {"cell": {"a": 5.283, "c": 7.389}, "sites": [["Sr", "4b", 0, 0.5, 0], ["Ni", "2a", 0, 0, 0.2359], ["H", "2a", 0, 0, 0.0153], ["H", "8c", 0.2172, 0.2172, 0.2591]], "relaxed_in": "r²SCAN", "before_relaxation": {"source": "a calculated one, made by putting other elements into a structure from the Materials Project or the Crystallography Open Database and relaxing it with the learned potential PET-OMat", "space_group": "I4mm", "cell": {"a": 5.248, "c": 7.488}, "sites": [["Sr", "4b", 0, 0.5, 0], ["Ni", "2a", 0, 0, 0.2348], ["H", "2a", 0, 0, 0.0135], ["H", "8c", 0.2165, 0.2165, 0.257]]}}, "notes_on_the_results": {"notes": ["Through its 10 H, Sr shares faces with 6 Sr and 2 Ni, edges with 2 Ni, and corners with 10 Sr. Through its 5 H, Ni shares faces with 4 Sr, and edges with 4 Sr.", "The formation energy is relative to fcc Sr (ferromagnetic in r²SCAN, unlike the real metal; the moments lower that metal by about 8 meV per Sr atom), ferromagnetic fcc Ni and H₂ molecules.", "The relaxed crystal is itself among the listed phases, one from Alexandria.", "Calculated moments can open a gap as narrow as this crystal's in one that is really a metal, as r²SCAN's do in TaSe₂, though a real gap may also be wider."]}, "run_times": {"relaxation_and_ground_state": ["r²SCAN single point, 11 runs: from 6 s (8 atoms, 5×5×5 k-mesh, spin-polarised) to 56 s (16 atoms, 192 k-points, spin-polarised, light settings) on 4 vCPUs, summing to 3.3 min.", "r²SCAN single point, 2 runs (16 atoms, spin-polarised): 17 s (256 k-points, light settings) and 19 s (192 k-points) on 16 vCPUs (Intel Xeon).", "r²SCAN relaxation (8 atoms, 7×7×7 k-mesh, spin-polarised, 6 steps): 11 s on 4 vCPUs (AMD EPYC 9R45).", "r²SCAN relaxation (16 atoms, 192 k-points, spin-polarised, 5 steps): 12 s on 16 vCPUs (AMD EPYC).", "r²SCAN single point with band energies, 2 runs (16 atoms, 192 k-points, spin-polarised): 59 s (bands at 10 k-points) and 81 s (bands at 110 k-points) on 4 vCPUs (Intel Xeon).", "Together these used 36 vCPU-minutes."]}}